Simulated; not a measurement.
{"formula": "YAu8In2", "space_group": "C2/m", "property": "relaxed structure and formation energy", "method": {"name": "r²SCAN", "program": "dft", "known_error": "On alloys and other crystals with few anions or none in our tests, it missed measured formation enthalpies by 0.05 eV per atom and volumes by 1.5% on average. Its competing phases and elements may have used any of our builds. Put on one zero, their energies agreed within 0.13 meV per atom in nine of ten, but about one magnetic run in fifty ended in another state."}, "notes": ["A learned potential took the relaxation's first steps, and DFT finished it. No distortion of lower symmetry was looked for, except any that an order of spins or orbitals brings, so the crystal may be unstable against one.", "The values with spin–orbit coupling rest on a further run, with no atom moved. All the others leave it out.", "The hull is built from a list of measured and predicted phases of these elements, in the same method. Most of those were relaxed by a learned potential and then loosely by DFT, which in a few left the potential's cell as it was.", "In our tests the cohesive energies of 22 transition metals missed by 0.4 eV per atom on average, and a compound carries its elements' errors in proportion.", "The states at the Fermi level are averaged over about 0.1 eV.", "A label such as Au1 counts that element's sites, in the structure's order.", "The formation energy is relative to hcp Y (ferromagnetic in r²SCAN, unlike the real metal; the moments lower that metal by about 40 meV per Y atom), fcc Au and tetragonal In.", "Our list of phases has no other structure of this formula, so none was compared."], "values": {"formation_energy_eV_per_atom": -0.33, "energy_above_hull_meV_per_atom": 57, "cohesive_energy_eV_per_atom": 3.63, "band_gap_eV": 0.0, "states_at_fermi_level_per_eV_per_atom": 0.29, "unenhanced_sommerfeld_coefficient_mJ_per_K2_per_mol_of_atoms": 0.68, "density_g_per_cm3": 14.99, "volume_Å3_per_atom": 19.07, "magnetic_order": "none", "formation_energy_with_spin_orbit_eV_per_atom": -0.33, "band_gap_with_spin_orbit_eV": 0.0, "states_at_fermi_level_with_spin_orbit_per_eV_per_atom": 0.28, "dimensions_of_bonding": 3, "is_polar": false, "nearest_neighbours_Å": {"Au–In": 2.88, "Au–Au": 2.92, "Y–Au": 2.95}, "neighbours": {"Y": "12 Au at 2.95 to 3.08 Å [cuboctahedron]", "Au1": "3 In (2 at 2.94 and 1 at 3.03 Å), 8 Au at 2.94 to 3.18 Å and 1 Y at 3.08 Å [cuboctahedron]", "Au2": "3 In (2 at 2.88 and 1 at 2.91 Å), 1 Y at 2.95 Å and 8 Au at 2.98 to 3.04 Å [cuboctahedron]", "Au3": "7 Au at 2.94 to 3.15 Å, 3 In (2 at 2.97 and 1 at 3.10 Å) and 2 Y at 3.03 Å [cuboctahedron]", "Au4": "1 In at 2.92 Å, 9 Au at 2.92 to 3.15 Å and 2 Y at 3.00 Å [cuboctahedron]", "In": "10 Au at 2.88 to 3.10 Å and 2 In at 3.26 Å [cuboctahedron]"}, "lowest_mixture_of_other_formulas": [{"formula": "YAu6", "space_group": "P4_2/ncm", "share_of_atoms": 0.636, "formation_energy_eV_per_atom": -0.448, "structure_is_by_analogy": true}, {"formula": "AuIn", "space_group": "Cmcm", "share_of_atoms": 0.364, "formation_energy_eV_per_atom": -0.28, "structure_is_from": "our own calculations"}], "energy_above_that_mixture_meV_per_atom": 57}, "structure": {"cell": {"a": 15.255, "b": 4.214, "c": 6.747, "beta": 104.65}, "sites": [["Y", "2a", 0, 0, 0], ["Au", "4i", 0.098, 0, 0.4588], ["Au", "4i", 0.1795, 0, 0.9095], ["Au", "4i", 0.3617, 0, 0.8086], ["Au", "4i", 0.4593, 0, 0.2796], ["In", "4i", 0.2765, 0, 0.3397]], "relaxed_in": "r²SCAN", "before_relaxation": {"source": "a calculated one from the Alexandria database", "space_group": "C2/m", "cell": {"a": 15.101, "b": 4.338, "c": 6.825, "beta": 104.62}, "sites": [["Y", "2a", 0, 0, 0], ["Au", "4i", 0.0953, 0, 0.4601], ["Au", "4i", 0.182, 0, 0.9066], ["Au", "4i", 0.3639, 0, 0.8101], ["Au", "4i", 0.4575, 0, 0.2758], ["In", "4i", 0.2743, 0, 0.3417]]}}, "notes_on_the_results": {"notes": ["No lower state came from starting with parallel spins."]}, "run_times": {"relaxation_and_ground_state": ["The learned potential PET-MAD, first guess at the structure, which DFT may not use (11 atoms): 9 s on 4 vCPUs (Intel Xeon).", "r²SCAN single point, 2 runs (11 atoms): 19 s (160 k-points, light settings) and 24 s (48 k-points, spin-polarised) on 4 vCPUs (Intel Xeon).", "r²SCAN single point, 3 runs (11 atoms): from 5 s to 12 s (both of those: 160 k-points, spin-polarised, light settings) on 16 vCPUs, summing to 29 s.", "r²SCAN relaxation, 2 runs (11 atoms, 7 steps): 32 s (200 k-points) and 71 s (432 k-points) on 16 vCPUs (Intel Xeon).", "r²SCAN single point with band energies (11 atoms, 225 k-points, bands at 296 k-points): 32 s on 16 vCPUs (Intel Xeon).", "r²SCAN single point with density of states (11 atoms, 135 k-points, 1,080-point k-mesh for the density of states): 23 s on 16 vCPUs (Intel Xeon).", "r²SCAN+SOC single point with density of states (11 atoms, 135 k-points, 1,080-point k-mesh for the density of states): 35 s on 16 vCPUs (AMD EPYC).", "Together these used 63 vCPU-minutes."]}}